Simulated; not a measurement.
{"formula": "CoSc6Se5", "space_group": "C2/m", "property": "relaxed structure and formation energy", "method": {"name": "r²SCAN", "program": "dft", "known_error": "On magnetic metals in our tests, it missed measured formation enthalpies by 0.08 eV per atom and volumes by 2% on average. Its competing phases and elements may have used any of our builds. Put on one zero, their energies agreed within 0.13 meV per atom in nine of ten, but about one magnetic run in fifty ended in another state."}, "notes": ["A learned potential took the relaxation's first steps, and DFT finished it. No distortion of lower symmetry was looked for, except any that an order of spins or orbitals brings, so the crystal may be unstable against one.", "The hull is built from a list of measured and predicted phases of these elements, in the same method. Most of those were relaxed by a learned potential and then loosely by DFT, which in a few left the potential's cell as it was.", "In our tests the cohesive energies of 22 transition metals missed by 0.4 eV per atom on average, and a compound carries its elements' errors in proportion.", "A label such as Sc1 counts that element's sites, in the structure's order.", "Our list of phases has no other structure of this formula, so none was compared.", "r²SCAN can give a metal moments that are too large, or that the real one lacks, and can choose the wrong order."], "caution": "Some of these results are doubtful; see the notes after them.", "structure": {"cell": {"a": 6.715, "b": 11.639, "c": 6.7, "beta": 110.04}, "sites": [["Co", "2a", 0, 0, 0], ["Sc", "4i", 0.2219, 0, 0.7684], ["Sc", "8j", 0.2196, 0.1488, 0.223], ["Se", "2d", 0, 0.5, 0.5], ["Se", "4g", 0, 0.335, 0], ["Se", "4h", 0, 0.1749, 0.5]], "relaxed_in": "r²SCAN", "before_relaxation": {"source": "a guess, made by putting other elements into another crystal's structure, and relaxing or resizing it with learned potentials", "space_group": "C2/m", "cell": {"a": 6.742, "b": 11.662, "c": 6.712, "beta": 109.67}, "sites": [["Co", "2a", 0, 0, 0], ["Sc", "4i", 0.2196, 0, 0.7702], ["Sc", "8j", 0.2221, 0.1475, 0.2256], ["Se", "2d", 0, 0.5, 0.5], ["Se", "4g", 0, 0.3343, 0], ["Se", "4h", 0, 0.175, 0.5]]}}, "values": {"formation_energy_eV_per_atom": -1.582, "energy_above_hull_meV_per_atom": 0, "cohesive_energy_eV_per_atom": 5.04, "band_gap_eV": 0.0, "states_at_fermi_level_per_eV_per_atom": 0.21, "unenhanced_sommerfeld_coefficient_mJ_per_K2_per_mol_of_atoms": 0.49, "density_g_per_cm3": 4.88, "volume_Å3_per_atom": 20.5, "magnetic_order": "antiferromagnetic", "kind_of_order_is_decided_in_this_method": true, "net_moment_μB_per_formula_unit": 0.0, "dimensions_of_bonding": 3, "is_polar": false, "nearest_neighbours_Å": {"Co–Sc": 2.43, "Sc–Se": 2.75}, "neighbours": {"Co": "6 Sc (4 at 2.43 and 2 at 2.49 Å) [octahedron]", "Sc1": "1 Co at 2.49 Å, 5 Se (2 at 2.76, 2 at 2.79 and 1 at 3.00 Å) and 4 Sc (2 at 3.45 and 2 at 3.51 Å)", "Sc2": "1 Co at 2.43 Å, 5 Se at 2.75 to 2.97 Å and 4 Sc at 3.40 to 3.51 Å", "Se1": "6 Sc (4 at 2.76 and 2 at 3.00 Å)", "Se2": "6 Sc (4 at 2.76 and 2 at 2.78 Å)", "Se3": "6 Sc (2 at 2.75, 2 at 2.79 and 2 at 2.97 Å)"}, "lowest_mixture_of_other_formulas": [{"formula": "ScSe", "space_group": "P6_3/mmc", "share_of_atoms": 0.833, "formation_energy_eV_per_atom": -1.836, "structure_is_by_analogy": true}, {"formula": "ScCo", "space_group": "Pm-3m", "share_of_atoms": 0.167, "formation_energy_eV_per_atom": -0.295, "structure_is_from": "the Materials Project"}], "energy_above_that_mixture_meV_per_atom": -3}, "notes_on_the_results": {"notes": ["The states at the Fermi level are averaged over about 0.1 eV. Its bands overlap so little that this average may be what gives it most of them, so they and the Sommerfeld coefficient are only rough.", "Through its 5 Se, each Sc shares edges with 8 Sc, and corners with 9 Sc (Sc–Se–Sc 76 to 180°). That count leaves out Co.", "The formation energy is relative to ferromagnetic fcc Co (lower in r²SCAN than its usual form), hcp Sc (ferromagnetic in r²SCAN, unlike the real metal; the moments lower that metal by about 40 meV per Sc atom) and trigonal Se.", "The ScSe in the mixture lies 33 meV per atom below a measured form, which is in space group Fm-3m (COD 1537916).", "The relaxed crystal is itself among the listed phases, one built by analogy with a form of Y₆CoSe₅.", "It has no gap, as the valence and conduction bands overlap, by at least 0.08 eV."]}, "run_times": {"relaxation_and_ground_state": ["The learned potential PET-OMat, first guess at the structure, which DFT may not use (12 atoms): 14 s on 4 vCPUs (AMD EPYC).", "r²SCAN single point, 2 runs (12 atoms): 20 s (36 k-points, spin-polarised) and 21 s (192 k-points, light settings) on 4 vCPUs (AMD EPYC).", "r²SCAN single point, 11 runs: from 18 s (12 atoms, 420 k-points) to 74 s (24 atoms, 245 k-points, spin-polarised) on 16 vCPUs (AMD EPYC), summing to 6.6 min.", "r²SCAN relaxation, 6 runs: from 16 s (12 atoms, 180 k-points, 5 steps) to 71 s (24 atoms, 75 k-points, spin-polarised, 8 steps) on 16 vCPUs (AMD EPYC), summing to 5.1 min.", "r²SCAN single point with band energies, 3 runs (24 atoms, 245 k-points, spin-polarised): from 77 s (bands at 17 k-points) to 2.6 min (bands at 162 k-points) on 16 vCPUs (AMD EPYC), summing to 5.4 min.", "Together these used 4.6 vCPU-hours."]}}